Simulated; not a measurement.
{"material": "amorphous SiO₂/largely crystalline HfO₂ with an oxide layer of 75% Sn and 25% Mg", "family": "dipole layers between amorphous silica and largely crystalline hafnia", "design": {"dopant": "Sn", "codopant": "Mg", "share": 25}, "added_cations_1e14_per_cm2": {"Mg": 1.81, "Sn": 5.44}, "method": "Learned potentials made this structure. NEP89 quenched the two films, and PET-MAD relaxed them, and then, with every mass set to 25 u, melted the middle of the stack at 5000 K, held it at 3200 K for 4.5 ps, cooled it to 1400 K in 9 ps and then to 100 K, and relaxed it. r²SCAN at 500 eV (PAW, Γ point, dipole correction) then relaxed it for up to 12 steps, towards 0.12 eV/Å. Atoms tagged 0 stayed where the potentials put them, and those tagged 2 moved as one body. The undoped stacks' and crystalline oxides' values were calculated beforehand in the DFT code, with the same PAW files. A threshold shift is the vacuum step of a blank, which is the same stack with a layer of HfO₂, less this stack's.", "check_against_measurements": "This method missed its check: for six elements, differences between mean shifts were 0.32 V off, where 0.25 was allowed and predicting no change gives 0.44. That supports a large change's direction, and not its size. The other quantities are unchecked. No measured shift was compared for Sn.", "limits": "There is no silicon channel, gate metal or fixed charge, and the layer was put at the interface by hand. The potentials have no explicit long-range electrostatics. PET-MAD's energies favour large dipoles more than r²SCAN's do, so it probably exaggerates differences between layers. The slab's free faces can set its gap. The melt's height is fixed by an assumed volume for each oxide, which the added thickness mostly repeats.", "note": "This is one small glass. Its step scatters from glass to glass by 0.6 to 1.2 V, depending on the layer, so only the mean of many is a prediction. A state's shares are as the DFT code divides it among the atoms, and another division would give other shares.", "zero_of_the_shifts": "The blank only adds HfO₂ to HfO₂, which should shift nothing, yet its vacuum step lies 0.26 ± 0.05 V from that of the stack with no layer, for an unknown cause. So the zero of these shifts is unsure by about that much, and those from the blank were mostly more negative than the measured ones. This layer's mean shift is negative from the blank and positive from the stack with no layer, so the calculation doesn't show which way it moves a threshold.", "threshold_shift_of_all_cells_V": {"mean": -0.098, "standard_error": 0.077, "cells": 116, "mean_from_the_stack_with_no_layer": 0.179}, "r2SCAN": {"vacuum_step_hafnia_less_silica_eV": -0.692, "slab_gap_eV": 2.591, "highest_filled_state_shares": {"O": 0.96, "Si": 0.0, "Hf": 0.04, "Sn": 0.0, "Mg": 0.0}, "lowest_empty_state_shares": {"O": 0.58, "Si": 0.04, "Hf": 0.05, "Sn": 0.32, "Mg": 0.01}, "threshold_shift_V": -0.901, "largest_force_left_eV_per_angstrom": 0.107, "dopants": {"Mg": {"effective_coordination_number": 4.35, "oxygen_bond_angstrom": 2.042, "share_of_its_oxygens_on_Si": 0.22, "share_of_its_oxygens_on_Hf": 0.78}, "Sn": {"effective_coordination_number": 5.21, "oxygen_bond_angstrom": 2.039, "share_of_its_oxygens_on_Si": 0.5, "share_of_its_oxygens_on_Hf": 0.54}}, "Si_O_Si_bridges": 39, "oxygens_on_one_Si": 18, "O_O_bonds": 0}, "structure_from_the_learned_potentials": {"cell_angstrom": [10.5, 10.5, 29.0], "elements": "O O O Si O O Si O O Si Si Si O O Si Si O Si O Si O Si Si Si O O Si O Si O O O Si Si O O Si O O Si O O Si O O O O O O O O O O Si O Si Si O O Si O O O O O O O O Si O O O O O O O Hf Hf Hf Hf Hf Hf O Hf O Hf O O O O Hf O Hf O O O Hf O O Hf O O O O O O Hf Hf O O O O Hf Hf O O O O O O O O O O Hf O O O O O Hf Hf Hf Hf O Hf O Hf O O O O O Hf Sn Sn Mg O O Mg O O O O Sn O Sn Sn O O O O Sn O O O", "tags": "1001000010000011101111011111001000101000010000101111001100011000011101012112222121111112122211222211221111112121212121112122212122112222121212211111111111111111111111", "positions_angstrom": [[1.04, 9.004, 12.592], [1.394, 6.51, 7.487], [8.62, 4.161, 5.23], [0.944, 5.914, 10.611], [8.257, 10.079, 8.77], [5.277, 7.773, 5.702], [3.845, 8.242, 6.27], [9.301, 0.424, 6.668], [5.079, 8.327, 10.269], [4.896, 7.31, 8.98], [1.675, 0.043, 8.856], [8.517, 4.153, 8.358], [9.757, 8.275, 7.401], [2.667, 0.768, 7.819], [8.385, 9.407, 10.226], [9.391, 1.613, 13.073], [6.62, 9.631, 14.949], [6.628, 7.547, 6.556], [4.367, 5.894, 9.461], [0.67, 10.241, 11.614], [4.141, 2.054, 10.092], [5.9, 8.852, 11.594], [4.367, 3.67, 6.273], [5.239, 10.249, 14.237], [9.786, 9.816, 10.878], [2.364, 6.556, 11.208], [0.912, 0.377, 16.629], [10.49, 5.303, 11.757], [2.022, 5.938, 6.105], [6.277, 7.185, 8.123], [8.274, 7.775, 10.116], [3.202, 4.806, 6.138], [3.911, 0.792, 6.808], [8.727, 9.536, 7.319], [6.545, 2.612, 9.522], [3.847, 7.892, 7.874], [8.178, 10.088, 15.267], [3.892, 2.138, 5.85], [4.679, 3.568, 7.862], [0.535, 7.675, 8.208], [0.061, 2.708, 6.399], [9.492, 2.979, 13.916], [7.195, 4.681, 5.9], [7.486, 8.92, 6.488], [1.434, 8.998, 8.452], [0.747, 5.16, 5.388], [8.976, 1.76, 19.372], [3.81, 9.864, 6.027], [0.188, 6.978, 9.653], [8.525, 1.875, 11.748], [7.128, 9.818, 11.139], [3.44, 2.301, 12.865], [7.202, 4.192, 7.438], [10.064, 4.243, 6.05], [2.517, 0.392, 16.745], [3.19, 5.368, 10.419], [5.148, 2.332, 8.791], [7.341, 6.294, 5.839], [0.371, 0.977, 8.654], [4.232, 2.763, 11.552], [1.83, 0.034, 10.499], [2.702, 7.331, 5.515], [9.688, 4.899, 7.501], [8.979, 2.593, 8.475], [5.714, 4.137, 5.422], [1.8, 4.765, 9.76], [5.182, 9.877, 12.646], [8.245, 4.734, 9.882], [9.943, 1.676, 7.523], [6.43, 7.489, 12.375], [5.21, 1.019, 7.804], [5.122, 1.273, 14.811], [10.045, 0.815, 23.77], [1.456, 7.205, 14.973], [10.011, 9.43, 20.173], [1.296, 3.208, 21.754], [3.048, 4.626, 22.235], [1.296, 1.963, 23.342], [8.302, 7.208, 23.345], [2.557, 5.137, 15.586], [6.548, 4.627, 22.235], [8.547, 3.658, 19.407], [3.935, 4.331, 11.339], [8.798, 7.08, 19.799], [0.126, 7.091, 19.082], [4.867, 10.3, 19.293], [2.514, 8.383, 17.803], [8.307, 8.457, 21.762], [6.054, 4.48, 15.152], [1.297, 5.736, 21.955], [10.048, 9.872, 22.248], [1.299, 8.457, 21.762], [8.844, 10.423, 18.852], [8.97, 8.699, 15.253], [10.052, 8.504, 23.724], [3.047, 8.506, 23.718], [8.297, 1.961, 23.34], [3.045, 3.258, 23.71], [0.743, 4.475, 15.04], [1.248, 5.272, 19.33], [10.046, 3.257, 23.715], [4.796, 0.487, 21.951], [5.14, 5.038, 18.091], [3.474, 3.287, 15.916], [7.982, 5.752, 18.587], [0.89, 9.757, 15.38], [3.843, 6.716, 18.224], [9.741, 4.953, 13.689], [4.799, 5.74, 21.947], [8.806, 5.088, 15.567], [6.545, 3.257, 23.706], [2.553, 6.924, 19.772], [3.045, 9.874, 22.244], [6.544, 8.72, 17.186], [3.052, 6.063, 23.763], [5.232, 8.143, 18.623], [8.299, 0.484, 21.956], [9.866, 5.008, 20.251], [3.017, 9.872, 20.089], [4.557, 1.825, 18.77], [3.047, 0.817, 23.766], [6.64, 4.063, 20.12], [1.295, 0.485, 21.957], [4.794, 3.214, 21.752], [6.547, 9.875, 22.243], [3.791, 6.856, 16.117], [6.549, 6.064, 23.762], [6.7, 10.267, 19.979], [8.303, 3.208, 21.754], [8.3, 5.737, 21.951], [2.625, 8.672, 15.879], [4.785, 3.609, 19.549], [4.796, 1.963, 23.336], [4.8, 7.21, 23.341], [10.048, 6.062, 23.767], [10.049, 4.623, 22.24], [5.234, 10.282, 17.331], [1.299, 7.209, 23.346], [0.275, 10.168, 17.972], [6.55, 8.506, 23.715], [3.004, 4.378, 20.054], [4.798, 8.462, 21.759], [6.545, 0.817, 23.764], [1.426, 8.715, 19.519], [4.655, 3.255, 14.255], [9.867, 3.512, 16.38], [4.129, 1.462, 16.708], [8.03, 10.444, 16.864], [3.817, 5.161, 14.019], [5.267, 6.342, 14.721], [9.286, 6.969, 13.26], [8.038, 8.428, 18.536], [7.964, 3.37, 17.392], [0.314, 1.012, 12.578], [8.116, 6.586, 11.625], [2.238, 5.413, 17.592], [0.034, 8.321, 14.133], [7.036, 5.108, 16.819], [0.064, 1.678, 16.247], [8.668, 0.581, 14.12], [10.495, 3.99, 18.188], [7.883, 4.822, 12.496], [7.394, 3.318, 11.141], [4.132, 9.262, 14.831], [6.51, 6.983, 16.194], [5.761, 2.888, 12.257]]}, "structure_after_r2SCAN": {"cell_angstrom": [10.5, 10.5, 29.0], "elements": "O O O Si O O Si O O Si Si Si O O Si Si O Si O Si O Si Si Si O O Si O Si O O O Si Si O O Si O O Si O O Si O O O O O O O O O O Si O Si Si O O Si O O O O O O O O Si O O O O O O O Hf Hf Hf Hf Hf Hf O Hf O Hf O O O O Hf O Hf O O O Hf O O Hf O O O O O O Hf Hf O O O O Hf Hf O O O O O O O O O O Hf O O O O O Hf Hf Hf Hf O Hf O Hf O O O O O Hf Sn Sn Mg O O Mg O O O O Sn O Sn Sn O O O O Sn O O O", "tags": "1001000010000011101111011111001000101000010000101111001100011000011101012112222121111112122211222211221111112121212121112122212122112222121212211111111111111111111111", "positions_angstrom": [[1.13, 8.842, 12.443], [1.394, 6.51, 7.487], [8.62, 4.161, 5.23], [0.987, 5.748, 10.531], [8.257, 10.079, 8.77], [5.277, 7.773, 5.702], [3.845, 8.242, 6.27], [9.301, 0.424, 6.668], [5.078, 8.373, 10.195], [4.896, 7.31, 8.98], [1.675, 0.043, 8.856], [8.517, 4.153, 8.358], [9.757, 8.275, 7.401], [2.667, 0.768, 7.819], [8.448, 9.329, 10.184], [9.377, 1.438, 12.98], [6.633, 9.343, 14.754], [6.628, 7.547, 6.556], [4.411, 5.898, 9.491], [0.732, 10.136, 11.57], [4.147, 1.905, 10.029], [5.962, 8.751, 11.508], [4.367, 3.67, 6.273], [5.254, 10.005, 14.111], [9.866, 9.724, 10.796], [2.373, 6.334, 11.255], [0.948, 0.054, 16.4], [10.518, 5.002, 11.579], [2.022, 5.938, 6.105], [6.277, 7.185, 8.123], [8.333, 7.712, 9.985], [3.202, 4.806, 6.138], [3.911, 0.792, 6.808], [8.727, 9.536, 7.319], [6.546, 2.633, 9.496], [3.847, 7.892, 7.874], [8.181, 9.835, 15.05], [3.892, 2.138, 5.85], [4.679, 3.568, 7.862], [0.535, 7.675, 8.208], [0.061, 2.708, 6.399], [9.36, 2.784, 13.873], [7.195, 4.681, 5.9], [7.486, 8.92, 6.488], [1.434, 8.998, 8.452], [0.747, 5.16, 5.388], [9.102, 1.403, 19.041], [3.81, 9.864, 6.027], [0.254, 6.904, 9.646], [8.638, 1.789, 11.592], [7.232, 9.704, 11.157], [3.404, 2.122, 12.763], [7.202, 4.192, 7.438], [10.064, 4.243, 6.05], [2.553, 0.052, 16.516], [3.249, 5.246, 10.384], [5.148, 2.332, 8.791], [7.341, 6.294, 5.839], [0.371, 0.977, 8.654], [4.23, 2.586, 11.489], [1.877, 0.032, 10.48], [2.702, 7.331, 5.515], [9.688, 4.899, 7.501], [8.979, 2.593, 8.475], [5.714, 4.137, 5.422], [1.898, 4.686, 9.62], [5.205, 9.764, 12.514], [8.2, 4.736, 9.871], [9.943, 1.676, 7.523], [6.459, 7.312, 12.161], [5.21, 1.019, 7.804], [5.137, 1.009, 14.704], [10.167, 0.393, 23.462], [1.462, 6.878, 14.724], [10.082, 8.998, 19.883], [1.418, 2.786, 21.446], [3.17, 4.204, 21.928], [1.418, 1.541, 23.034], [8.424, 6.786, 23.037], [2.562, 4.861, 15.335], [6.67, 4.205, 21.927], [8.654, 3.289, 19.103], [4.057, 4.162, 11.192], [8.91, 6.733, 19.509], [0.231, 6.695, 18.792], [4.948, 9.926, 19.042], [2.596, 8.026, 17.553], [8.429, 8.035, 21.455], [6.141, 4.159, 14.94], [1.419, 5.314, 21.647], [10.17, 9.45, 21.94], [1.421, 8.036, 21.454], [8.885, 10.055, 18.627], [8.987, 8.463, 14.968], [10.174, 8.082, 23.417], [3.169, 8.084, 23.41], [8.419, 1.539, 23.032], [3.167, 2.836, 23.403], [0.785, 4.153, 14.745], [1.346, 4.895, 19.047], [10.168, 2.835, 23.408], [4.918, 0.066, 21.644], [5.24, 4.706, 17.823], [3.489, 3.015, 15.773], [8.08, 5.379, 18.336], [0.939, 9.428, 15.163], [3.933, 6.368, 17.963], [9.753, 4.778, 13.531], [4.921, 5.318, 21.639], [8.889, 4.92, 15.389], [6.667, 2.835, 23.398], [2.652, 6.548, 19.507], [3.167, 9.452, 21.936], [6.609, 8.381, 16.943], [3.174, 5.641, 23.456], [5.315, 7.791, 18.38], [8.421, 0.062, 21.648], [9.988, 4.587, 19.954], [3.11, 9.478, 19.802], [4.647, 1.45, 18.538], [3.169, 0.396, 23.459], [6.751, 3.663, 19.817], [1.417, 0.064, 21.649], [4.916, 2.792, 21.444], [6.669, 9.453, 21.936], [3.845, 6.554, 15.85], [6.671, 5.642, 23.455], [6.831, 9.887, 19.647], [8.425, 2.786, 21.446], [8.422, 5.315, 21.644], [2.668, 8.35, 15.649], [4.891, 3.242, 19.264], [4.918, 1.542, 23.028], [4.922, 6.788, 23.034], [10.17, 5.64, 23.46], [10.171, 4.201, 21.932], [5.255, 9.916, 17.083], [1.421, 6.787, 23.038], [0.322, 9.819, 17.721], [6.672, 8.084, 23.408], [3.121, 4.008, 19.746], [4.92, 8.04, 21.452], [6.667, 0.395, 23.456], [1.507, 8.325, 19.244], [4.695, 2.967, 14.157], [9.89, 3.172, 16.065], [4.133, 1.145, 16.548], [8.06, 10.141, 16.652], [3.881, 4.85, 13.819], [5.319, 6.026, 14.498], [9.356, 6.776, 12.973], [8.136, 8.036, 18.234], [8.035, 3.028, 17.072], [0.334, 0.857, 12.58], [8.126, 6.401, 11.39], [2.322, 5.098, 17.322], [0.083, 8.074, 13.908], [7.12, 4.81, 16.586], [0.099, 1.332, 15.953], [8.573, 0.371, 13.905], [10.578, 3.653, 17.848], [7.842, 4.7, 12.423], [7.386, 3.185, 11.152], [4.155, 8.972, 14.606], [6.56, 6.669, 15.947], [5.763, 2.633, 12.212]]}, "run_times": ["melt and quench of 2 cells with the learned potential PET-MAD, 64 runs (166 atoms): 2,126 to 6,181 s each on 4 vCPUs (AMD EPYC, Intel Xeon).", "r²SCAN relaxation, 127 runs (166 atoms): 137 to 1,280 s each on 16 vCPUs (AMD EPYC, Intel Xeon).", "HSE06 single point, 4 runs (166 atoms): 487 to 764 s each on 16 vCPUs (AMD EPYC, Intel Xeon)."]}